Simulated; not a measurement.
{"formula": "Sc6FeGe2", "space_group": "P-62m", "property": "magnetic moments under pressure", "method": {"name": "r²SCAN, from cells of slightly less and more volume with the shape and atoms relaxed, at 0 K", "program": "dft", "known_error": "In our tests of r²SCAN on three strongly magnetic metals, the net moment's fall with pressure was within 12% of the measured one in two of them, but three times too small in YFe₂, and in 29 crystals whose d ln m/d ln V was 1 or more, another meta-GGA found no magnetic order in half, and typically differed by a factor of two in the rest."}, "notes": ["The remaining notes are on the crystal's structure and ground state.", "r²SCAN puts the magnetic metals Cr, Fe and Co too low in energy beside many of their compounds, so one that has been made can seem unstable, most of all where that element is among its competing phases.", "r²SCAN can give a metal moments that are too large, or that the real one lacks, and can choose the wrong order."], "structure": {"cell": {"a": 7.29, "c": 3.98}, "sites": [["Sc", "3f", 0.4121, 0, 0], ["Sc", "3g", 0.755, 0, 0.5], ["Fe", "1a", 0, 0, 0], ["Ge", "2d", "1/3", "2/3", 0.5]], "relaxed_in": "r²SCAN", "starting_structure": "a calculated one from the Alexandria database"}, "values": {"log_moment_slope_with_log_volume": 1.15, "hydrostatic_bulk_modulus_GPa": 79.1}, "ground_state": {"method": "r²SCAN", "program": "dft", "energy_above_hull_meV_per_atom": 39, "magnetic_order": "ferrimagnetic"}, "notes_on_the_results": {"notes": ["With 2% less and more volume (steps of 0.02 in ln V), and the shape and atoms relaxed, in the same magnetic order, the pressure changes by +1.64 and −1.52 GPa, which is a bulk modulus of 79.1 GPa. Each 1% of volume changes a by 0.29% and c by 0.42%.", "The integral of the spin density's size, which is 0.68 μB per atom, changes by −2.36% when squeezed and by +2.23% when stretched, so d ln m/d ln V is 1.15. The net moment changes by +0.009 and −0.010 μB per formula unit."]}, "run_times": {"this_property": ["r²SCAN relaxation in a fixed cell, 5 runs (9 atoms, 637 k-points, spin-polarised): from 30 s (1 step) to 1.7 min (2 steps) on 16 vCPUs (Intel Xeon), summing to 4.3 min."]}}